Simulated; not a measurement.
{"formula": "Hg2Mo2O7", "space_group": "P-1", "property": "spin–orbit splittings at the band edges", "method": {"name": "r²SCAN with spin–orbit coupling", "program": "dft", "known_error": "In our tests on 11 semiconductors with no atom heavier than tellurium, r²SCAN's split-off energies were typically 5% under the measured ones (in Carrier and Wei, arXiv:cond-mat/0403409), while its gaps are usually too narrow, and its spin splittings have had only one test against measurement (Sakano et al., arXiv:1205.3005)."}, "notes": ["The bands, and so the gap, were made self-consistent with spin–orbit coupling, with no atom moved.", "The crystal has an inversion, which with time reversal keeps every level twofold, so no band's spins are split.", "Coordinates of k are in the reciprocal axes of the conventional cell.", "The remaining notes are on the crystal's structure and ground state.", "The gap in r²SCAN is typically 20 to 30% too narrow, by our tests."], "values": {"r²SCAN_gap_without_the_coupling_eV": 2.42, "r²SCAN_gap_with_the_coupling_eV": 2.43, "valence_top_at": "near k = (0.25, 0.25, −0.17)", "conduction_bottom_at": "zone-boundary point k = (0.5, 0.5, 0)", "valence_spin_splitting_meV": 0, "valence_spin_splitting_coefficient_α_eV_Å": 0, "conduction_spin_splitting_meV": 0, "conduction_spin_splitting_coefficient_α_eV_Å": 0}, "structure": {"cell": {"a": 7.075, "b": 7.173, "c": 8.173, "alpha": 64.68, "beta": 66.87, "gamma": 67.11}, "sites": [["Hg", "2i", 0.1259, 0.3249, 0.3792], ["Hg", "2i", 0.3172, 0.173, 0.6335], ["Mo", "2i", 0.2004, 0.6219, 0.8787], ["Mo", "2i", 0.3098, 0.8728, 0.1367], ["O", "2i", 0.0344, 0.5, 0.8364], ["O", "2i", 0.0963, 0.0955, 0.1646], ["O", "2i", 0.2031, 0.7855, 0.0094], ["O", "2i", 0.2685, 0.6836, 0.3548], ["O", "2i", 0.3234, 0.7524, 0.6536], ["O", "2i", 0.3991, 0.3923, 0.9458], ["O", "2i", 0.4692, 0.0455, 0.8487]], "relaxed_in": "r²SCAN", "starting_structure": "a calculated one from the Materials Project"}, "ground_state": {"method": "r²SCAN", "program": "dft", "energy_above_hull_meV_per_atom": 0, "magnetic_order": "none"}, "notes_on_the_results": {"notes": ["Without the coupling, neither edge is a threefold level that lies clear of the other bands, so no split-off energy is given."]}, "run_times": {"this_property": ["r²SCAN+SOC single point with band energies (22 atoms, 36 k-points, with a search for the band edges over many further k-points): 32 s on 16 vCPUs (AMD EPYC)."]}}